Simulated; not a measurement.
{"formula": "KNi(SeO4)2", "space_group": "P-1", "property": "relaxed structure and formation energy", "method": {"name": "r²SCAN+U (U = 2.4 eV on Ni)", "program": "dft", "known_error": "On oxides and halides with a U in our tests, it missed measured formation enthalpies by 0.03 eV per atom and volumes by 1% on average. Its competing phases and elements may have used any of our builds. Put on one zero, their energies agreed within 0.13 meV per atom in nine of ten, but about one magnetic run in fifty ended in another state."}, "notes": ["The hull is built from a list of measured and predicted phases of these elements, in the same method. Most of those were relaxed by a learned potential and then loosely by DFT, which in a few left the potential's cell as it was.", "The energies of the metals with a U, and of O₂, F₂ and Cl₂, each have a shift that is fitted to measured formation enthalpies.", "A label such as O1 counts that element's sites, in the structure's order.", "The formation energy is relative to bcc K, Ni's fitted energy, trigonal Se and O₂'s fitted energy.", "Our list of phases has no other structure of this formula, so none was compared.", "Its gap is called direct or indirect in the zone of the magnetic cell, which is twice as large as the crystal's primitive cell and folds its bands.", "In our tests on oxides, the gap in r²SCAN with a U missed measured ones by 0.5 eV on average, and was about as often too wide as too narrow.", "r²SCAN+U can choose the wrong magnetic order, or give one to a crystal that really has none."], "caution": "Some of these results are doubtful; see the notes after them.", "structure": {"cell": {"a": 4.768, "b": 4.934, "c": 7.917, "alpha": 83.06, "beta": 85.69, "gamma": 67.72}, "sites": [["K", "1a", 0, 0, 0], ["Ni", "1b", 0, 0, 0.5], ["Se", "2i", 0.3811, 0.374, 0.3052], ["O", "2i", 0.237, 0.7842, 0.6878], ["O", "2i", 0.2328, 0.2386, 0.4754], ["O", "2i", 0.2855, 0.7269, 0.3225], ["O", "2i", 0.3014, 0.3227, 0.1198]], "relaxed_in": "r²SCAN+U (U = 2.4 eV on Ni)", "before_relaxation": {"source": "a calculated one from the Open Quantum Materials Database", "space_group": "P-1", "cell": {"a": 4.798, "b": 4.886, "c": 7.728, "alpha": 83.5, "beta": 84.39, "gamma": 68.37}, "sites": [["K", "1a", 0, 0, 0], ["Ni", "1b", 0, 0, 0.5], ["Se", "2i", 0.3873, 0.386, 0.294], ["O", "2i", 0.236, 0.755, 0.6986], ["O", "2i", 0.246, 0.2471, 0.4768], ["O", "2i", 0.2712, 0.7517, 0.3068], ["O", "2i", 0.307, 0.3196, 0.1044]]}}, "values": {"formation_energy_eV_per_atom": -1.03, "energy_above_hull_meV_per_atom": 62, "band_gap_eV": 0.78, "gap_is_direct": false, "least_direct_gap_eV": 0.85, "density_g_per_cm3": 3.73, "volume_Å3_per_atom": 14.25, "magnetic_order": "antiferromagnetic", "kind_of_order_is_decided_in_this_method": true, "net_moment_μB_per_formula_unit": 0.0, "dimensions_of_bonding": 3, "is_polar": false, "nearest_neighbours_Å": {"Se–O": 1.61, "Ni–O": 1.89, "K–O": 2.79}, "neighbours": {"K": "10 O at 2.79 to 3.23 Å", "Ni": "6 O (4 at 1.89 and 2 at 2.10 Å) [NiO₆ octahedron, uneven bonds, angles 86 to 94°]", "Se": "4 O at 1.61 to 1.69 Å [SeO₄ tetrahedron, angles 105 to 118°]", "O1 and O3": "1 Se at 1.64 to 1.69 Å, 1 Ni at 1.89 to 2.10 Å (Se–O–Ni 128 to 131°) and 1 K at 2.80 to 2.91 Å", "O2": "1 Se at 1.66 Å and 1 Ni at 1.89 Å (Se–O–Ni 132°)", "O4": "1 Se at 1.61 Å and 3 K (1 at 2.79, 1 at 3.15 and 1 at 3.23 Å)"}, "shortest_distances_of_other_pairs_Å": {"K–Ni": 3.96}, "lowest_mixture_of_other_formulas": [{"formula": "NiSeO4", "space_group": "Cmcm", "share_of_atoms": 0.5, "formation_energy_eV_per_atom": -0.986, "structure_is_from": "the Materials Project"}, {"formula": "K2Se2O7", "space_group": "C2/c", "share_of_atoms": 0.458, "formation_energy_eV_per_atom": -1.307, "structure_is_from": "the Materials Project"}, {"formula": "O2", "share_of_atoms": 0.042}], "energy_above_that_mixture_meV_per_atom": 62}, "notes_on_the_results": {"notes": ["DFT reaches this structure both by itself and after a learned potential has taken the relaxation's first steps. No distortion of lower symmetry was looked for, except any that an order of spins or orbitals brings, so the crystal may be unstable against one.", "Through its 6 O, Ni shares corners with 6 Se. Through its 4 O, Se shares corners with 3 Ni. That count leaves out K.", "Occupations of the d shells' natural orbitals, out of 1 for each spin, with U = 2.4 eV on Ni: Ni, majority 1.00 × 2, 0.99 × 2, 0.63 and minority 1.00 × 2, 0.99, 0.30, 0.19.", "The electrons with a U may settle in several states, and this is the lowest that a search found in this cell."]}, "run_times": {"relaxation_and_ground_state": ["The learned potential PET-OMat, first guess at the structure, which DFT may not use (12 atoms): 7 s on 4 vCPUs (Intel Xeon).", "r²SCAN+U single point, 7 runs (12 atoms): from 10 s (108 k-points, light settings) to 46 s (60 k-points, spin-polarised) on 4 vCPUs (Intel Xeon), summing to 2.6 min.", "r²SCAN+U single point, 18 runs (spin-polarised): from 9 s (12 atoms, 126 k-points, light settings) to 36 s (24 atoms, 112 k-points) on 16 vCPUs, summing to 5.2 min.", "r²SCAN+U search for the lowest filling of the orbitals, 4 runs (spin-polarised, light settings): from 18 s (24 atoms, 8 k-points) to 26 s (12 atoms, 18 k-points) on 4 vCPUs (Intel Xeon), summing to 87 s.", "r²SCAN+U relaxation, 4 runs (12 atoms, spin-polarised): from 13 s (108 k-points, 2 steps) to 2.2 min (224 k-points, 16 steps) on 16 vCPUs (Intel Xeon), summing to 4.5 min.", "r²SCAN+U single point with band energies, 2 runs (24 atoms, 112 k-points, spin-polarised): 36 s (bands at 44 k-points) and 56 s (bands at 225 k-points) on 16 vCPUs (Intel Xeon).", "Together these used 3.3 vCPU-hours."]}}